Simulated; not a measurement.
{"formula": "Cr2Pd8As", "space_group": "Immm", "property": "plasma frequency and Fermi velocity", "method": {"name": "r²SCAN", "program": "The DFT code and BoltzTraP2 26.3.1", "known_error": "In our tests on 28 metals, its plasma frequencies missed the measured ones by 13% in the median and were mostly too high, most of all in the magnets Fe and FeSn, at 1.7 and 2.6 times the measured."}, "notes": ["BoltzTraP2 interpolated the bands from 1920 irreducible k-points. The sums over the Fermi surface are at 300 K, without spin–orbit coupling. The plasma frequency is Drude's, unscreened. All electrons are taken to have one mean free path λ, which isn't calculated. Correlations that make electrons heavier are left out.", "These are the figures of the magnetic order that is given, and can change much with that order.", "The remaining notes are on the crystal's structure and ground state.", "r²SCAN puts the magnetic metals Cr, Fe and Co too low in energy beside many of their compounds, so one that has been made can seem unstable, most of all where that element is among its competing phases.", "r²SCAN can give a metal moments that are too large, or that the real one lacks, and can choose the wrong order."], "values": {"plasma_frequency_eV": 2.52, "rms_fermi_velocity_1e5_m_per_s": 2.56, "resistivity_times_mean_free_path_1e-16_ohm_m2": 22.1, "lowest_plasma_frequency_eV": 2.25, "highest_plasma_frequency_eV": 2.7, "resistivity_times_mean_free_path_along_best_axis_1e-16_ohm_m2": 20.1, "resistivity_times_mean_free_path_along_worst_axis_1e-16_ohm_m2": 27.3}, "structure": {"cell": {"a": 4.48, "b": 5.638, "c": 13.397}, "sites": [["Cr", "4i", 0, 0, 0.1889], ["Pd", "4g", 0, 0.2453, 0], ["Pd", "4j", 0.5, 0, 0.3149], ["Pd", "8l", 0, 0.2612, 0.3615], ["As", "2c", 0.5, 0.5, 0]], "relaxed_in": "r²SCAN", "starting_structure": "a calculated one from the Alexandria database"}, "ground_state": {"method": "r²SCAN", "program": "dft", "energy_above_hull_meV_per_atom": 69, "magnetic_order": "antiferromagnetic"}, "notes_on_the_results": {"notes": ["The plasma frequency is 2.70 eV along a, 2.59 along b and 2.25 along c, with a root mean square of 2.52. On their own k-mesh, these sums have 0.57 states per eV and atom at the Fermi level.", "The resistivity times λ is 20.1 × 10⁻¹⁶ Ω m² along a, 20.2 along b and 27.3 along c, with a harmonic mean of 22.1."]}, "run_times": {"this_property": ["r²SCAN single point with band energies, 25 runs (22 atoms, 270 k-points, spin-polarised): from 80 s (bands at 187 k-points) to 4.8 min (bands at 160 k-points) on 16 vCPUs, summing to 68 min.", "BoltzTraP2, band interpolation and Boltzmann transport, 5 runs (22 atoms): from 5 s (30 bands, 50 irreducible k-points) to 46 s (36 bands, 1,920 irreducible k-points) on 4 vCPUs (Intel Xeon), summing to 70 s.", "Together these used 18 vCPU-hours."]}}